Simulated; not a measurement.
{"formula": "MnFe2F8", "space_group": "I-42m", "property": "infrared spectrum", "method": {"name": "r²SCAN+U (U = 1.7 eV on Mn and 2.5 eV on Fe), from the harmonic vibrations at Γ and the Born charges, with those charges from Berry phases, and with the electronic permittivity in HSE06", "program": "dft", "known_error": "In our tests of r²SCAN on 200 measured infrared and Raman lines of 41 crystals, half of the frequencies were within 1.6% and nine in ten within 7%, soft ones worst, but no intensity was compared with a measurement; none of those tests was on a magnet."}, "notes": ["In our tests HSE06's electronic permittivity was 5% below the measured one in MnO, and 7 to 25% below PBEsol+U's in four oxides.", "By symmetry, the optical modes are 5A1 + 2B1, seen in Raman spectra alone; 5B2 + 8E, seen in both Raman and infrared spectra; and 2A2, seen in neither.", "Only a few kinds of bond are examined in naming a mode's motion, so it may also stretch others.", "The lines are at their harmonic, transverse frequencies. Stability away from Γ wasn't calculated. Intensities are areas, averaged over directions and for a mole of the formula as it's written. A relative one has the largest as 100, and is null where symmetry forbids the line. Brackets give the direction of the field that is absorbed. Only the main shares of the kinetic energy are given.", "The remaining notes are on the crystal's structure and ground state.", "In our tests on five chlorides and bromides, the gap in r²SCAN with a U was up to 1.5 eV too narrow. We have tested no fluoride, whose gap may be several eV too narrow.", "r²SCAN+U can choose the wrong magnetic order, or give one to a crystal that really has none."], "values": {"infrared_active_lines": 13, "strongest_line_cm-1": 509, "its_intensity_km_per_mol": 1175, "total_intensity_km_per_mol": 4071, "highest_polar_longitudinal_frequency_cm-1": 634, "lines": [{"frequency_cm-1": 74, "symmetry": "B2 (∥ c)", "relative_intensity": 30, "raman_active": true, "kinetic_energy": "Mn 56%, F 44%"}, {"frequency_cm-1": 102, "symmetry": "A2", "relative_intensity": null, "raman_active": false, "kinetic_energy": "F 100%"}, {"frequency_cm-1": 119, "symmetry": "B1", "relative_intensity": null, "raman_active": true, "kinetic_energy": "F 100%"}, {"frequency_cm-1": 151, "symmetry": "E (⊥ c)", "relative_intensity": 44, "raman_active": true, "kinetic_energy": "F 68%, Mn 24%"}, {"frequency_cm-1": 172, "symmetry": "E (⊥ c)", "relative_intensity": 3, "raman_active": true, "kinetic_energy": "F 61%, Fe 24%"}, {"frequency_cm-1": 193, "symmetry": "A1", "relative_intensity": null, "raman_active": true, "kinetic_energy": "Fe 55%, F 45%"}, {"frequency_cm-1": 208, "symmetry": "E (⊥ c)", "relative_intensity": 18, "raman_active": true, "kinetic_energy": "F 92%"}, {"frequency_cm-1": 235, "symmetry": "B2 (∥ c)", "relative_intensity": 1, "raman_active": true, "kinetic_energy": "F 55%, Fe 25%, Mn 20%"}, {"frequency_cm-1": 258, "symmetry": "B1", "relative_intensity": null, "raman_active": true, "kinetic_energy": "F 100%"}, {"frequency_cm-1": 273, "symmetry": "E (⊥ c)", "relative_intensity": 2, "raman_active": true, "kinetic_energy": "F 40%, Fe 32%, Mn 27%"}, {"frequency_cm-1": 286, "symmetry": "E (⊥ c)", "relative_intensity": 4, "raman_active": true, "kinetic_energy": "F 68%, Fe 21%"}, {"frequency_cm-1": 296, "symmetry": "A1", "relative_intensity": null, "raman_active": true, "kinetic_energy": "F 97%"}, {"frequency_cm-1": 296, "symmetry": "A2", "relative_intensity": null, "raman_active": false, "kinetic_energy": "F 100%"}, {"frequency_cm-1": 313, "symmetry": "E (⊥ c)", "relative_intensity": 0, "raman_active": true, "kinetic_energy": "F 64%, Fe 33%"}, {"frequency_cm-1": 335, "symmetry": "A1", "relative_intensity": null, "raman_active": true, "kinetic_energy": "F 70%, Fe 30%"}, {"frequency_cm-1": 355, "symmetry": "B2 (∥ c)", "relative_intensity": 5, "raman_active": true, "kinetic_energy": "F 76%, Fe 17%"}, {"frequency_cm-1": 397, "symmetry": "A1", "relative_intensity": null, "raman_active": true, "kinetic_energy": "F 99%", "motion": "stretches Fe–F"}, {"frequency_cm-1": 405, "symmetry": "E (⊥ c)", "relative_intensity": 75, "raman_active": true, "kinetic_energy": "F 81%, Fe 19%", "motion": "stretches Fe–F"}, {"frequency_cm-1": 459, "symmetry": "B2 (∥ c)", "relative_intensity": 63, "raman_active": true, "kinetic_energy": "F 78%, Fe 22%", "motion": "stretches Fe–F"}, {"frequency_cm-1": 509, "symmetry": "E (⊥ c)", "relative_intensity": 100, "raman_active": true, "kinetic_energy": "F 78%, Fe 21%", "motion": "stretches Fe–F"}, {"frequency_cm-1": 567, "symmetry": "A1", "relative_intensity": null, "raman_active": true, "kinetic_energy": "F 88%", "motion": "stretches Fe–F"}, {"frequency_cm-1": 569, "symmetry": "B2 (∥ c)", "relative_intensity": 2, "raman_active": true, "kinetic_energy": "F 99%", "motion": "stretches Fe–F"}]}, "structure": {"cell": {"a": 4.698, "c": 11.343}, "sites": [["Mn", "2a", 0, 0, 0], ["Fe", "4e", 0, 0, 0.3206], ["F", "8i", 0.2042, 0.2042, 0.1896], ["F", "8i", 0.2171, 0.2171, 0.427]], "relaxed_in": "r²SCAN+U (U = 1.7 eV on Mn and 2.5 eV on Fe)", "starting_structure": "a calculated one from the Open Quantum Materials Database"}, "ground_state": {"method": "r²SCAN+U", "program": "dft", "energy_above_hull_meV_per_atom": 31, "magnetic_order": "antiferromagnetic"}, "notes_on_the_results": {"notes": ["The Born charges, as means over directions and each element's atoms, are 2.54 for Mn, 3.61 for Fe and −1.22 for F. A line's dipole needn't follow from the mean Born charges, since their principal values run from −2.18 to −0.65 for F.", "The remaining notes are on the crystal's structure and ground state.", "The crystal's relaxation began in space group I-4 with 11 atoms in the primitive cell, and ended within 0.03 Å of the higher symmetry of space group I-42m."]}, "run_times": {"this_property": ["r²SCAN+U finite-difference Γ-point phonons with their ground state (22 atoms, 64 k-points, spin-polarised): 2.7 min on 16 vCPUs (Intel Xeon).", "r²SCAN+U single point with Berry-phase polarisation (22 atoms, 108 k-points, spin-polarised): 33 s on 4 vCPUs (Intel Xeon).", "r²SCAN+U single point with Berry-phase polarisation, 13 runs (22 atoms, 108 k-points, spin-polarised): 8 to 49 s each on 16 vCPUs, summing to 5.5 min.", "HSE06 single point (22 atoms, 16 k-points, spin-polarised): 13 s on 16 vCPUs (AMD EPYC).", "HSE06 DFPT permittivity and Born charges with their ground state (22 atoms, 16 k-points, further k-points of its own for the field's response, spin-polarised): 2.1 min on 32 vCPUs (Intel Xeon).", "Together these used 3.4 vCPU-hours."]}}